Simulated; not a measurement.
{"formula": "Ca2Rh4Sn3Sb", "space_group": "P-4m2", "property": "Bader charges", "method": {"name": "r²SCAN, with Bader's analysis of the density", "program": "our DFT code", "known_error": "In our tests on over 100 crystals, our DFT code's and VASP's mean charges of an element differed by 0.01 e in the median, and by about 0.3 e at most, in perchlorates, where our DFT code's match a calculation with all the electrons."}, "notes": ["Sites are numbered by element in the order of the structure's list, and are given only where an element's atoms differ by 0.05 e or more.", "A Bader charge is not an oxidation state: in a salt it's usually smaller, and in an alloy it also counts how the atoms share the space.", "Our own script averages the atoms' charges, and gives any maximum of the density on a bond between two like atoms of a non-metal or metalloid to those atoms.", "Electrons between the atoms, as in an electride, count as an atom's unless the density has a maximum there.", "The values leave out spin–orbit coupling."], "structure": {"cell": {"a": 4.479, "c": 10.642}, "sites": [["Ca", "2g", 0, 0.5, 0.2426], ["Rh", "1a", 0, 0, 0], ["Rh", "1b", 0.5, 0.5, 0], ["Rh", "2g", 0, 0.5, 0.6286], ["Sn", "1c", 0.5, 0.5, 0.5], ["Sn", "2g", 0, 0.5, 0.8725], ["Sb", "1d", 0, 0, 0.5]], "relaxed_in": "r²SCAN", "starting_structure": "a calculated one from the Alexandria database"}, "values": {"mean_charges_e": {"Ca": 1.46, "Rh": -0.96, "Sn": 0.28, "Sb": 0.08}, "charges_of_unlike_sites_e": {"Rh1": -0.82, "Rh2": -0.81, "Rh3": -1.1, "Sn1": 0.4, "Sn2": 0.22}, "mean_basin_volumes_Å3": {"Ca": 14.6, "Rh": 23.5, "Sn": 22.2, "Sb": 23.7}}, "ground_state": {"method": "r²SCAN", "program": "our DFT code", "energy_above_hull_meV_per_atom": 33, "magnetic_order": "none"}, "run_times": {"this_property": ["Our DFT code, r²SCAN single point with Bader charges (10 atoms, 432 k-points): 29 s on 4 vCPUs (AMD EPYC)."]}}